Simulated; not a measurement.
{"formula": "Mn3Al2B2", "space_group": "Cmmm", "property": "phonon-limited electrical resistivity", "method": {"name": "An attempt at harmonic phonons and their coupling to each spin's electrons by linear response in PBEsol, without spin–orbit coupling", "program": "dft", "known_error": "It leaves out magnons and disorder of the spins, and in our tests it gave 0.24 to 0.79 times the measured resistivities of seven magnets that are ordered at 300 K, and Fe's current a polarisation of 21%, against 77% measured in a film (arXiv:2412.20531)."}, "notes": ["It's in PBEsol since we don't run r²SCAN's linear response on magnets.", "The remaining notes are on the crystal's structure and ground state.", "r²SCAN can give a metal moments that are too large, or that the real one lacks, and can choose the wrong order."], "caution": "Some of these results are doubtful; see the notes after them.", "structure": {"cell": {"a": 2.958, "b": 16.935, "c": 3.052}, "sites": [["Mn", "2a", 0, 0, 0], ["Mn", "4i", 0, 0.1805, 0], ["Al", "4j", 0, 0.413, 0.5], ["B", "4j", 0, 0.2774, 0.5]], "relaxed_in": "r²SCAN", "starting_structure": "a calculated one from the Alexandria database"}, "values": {"resistivity_300K_microohm_cm": null}, "ground_state": {"method": "r²SCAN", "program": "dft", "energy_above_hull_meV_per_atom": 33, "magnetic_order": "antiferromagnetic"}, "notes_on_the_results": {"notes": ["No value is given. PBEsol loses or turns 75% of its moments, so the response would be of another state than the ground state's. Either state may be the real one.", "In PBEsol it has an imaginary harmonic phonon, of 46.8i meV at q = (0.2, 1, 0) in the reciprocal axes of the cell that is given, as folded into the magnetic cell's zone. In this magnetic order the crystal may distort, or be held by its atoms' own motion, or the functional may be wrong. In that phonon, Al has 95% of the atoms' mean square displacement. That displacement is 96% along c. Of the mean square motion between Al and its nearest neighbours (Mn and B), 19% is along the bonds and the rest across them. The run stops at the first phonon past about 2.5i meV, so any that it hadn't reached may be more strongly imaginary.", "The run wasn't on the structure given, but on the one to which it relaxes again in PBEsol."]}, "run_times": {"this_property": ["PBEsol single point (14 atoms, 60 k-points, spin-polarised): 9 s on 4 vCPUs (Intel Xeon).", "PBEsol single point (14 atoms, 864 k-points, spin-polarised): 27 s on 16 vCPUs (Intel Xeon).", "PBEsol relaxation, 2 runs (14 atoms, spin-polarised): 6 s (320 k-points, 5 steps) and 7 s (270 k-points, 8 steps) on 16 vCPUs (AMD EPYC).", "PBEsol DFPT electron–phonon coupling with its ground state and Boltzmann resistivity, stopped early after an imaginary phonon (14 atoms, 270 k-points, 10-point q-mesh, spin-polarised): 27 min on 60 vCPUs (Intel Xeon).", "Together these used 27 vCPU-hours."]}}